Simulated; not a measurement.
{"formula": "Zn(BF4)F", "space_group": "C2/c", "property": "elastic stiffness", "method": {"name": "r²SCAN, from the stresses under strains of about 1% with the atoms relaxed, at 0 K", "program": "dft", "known_error": "In our tests of r²SCAN on semiconductors and insulators without moments, the bulk modulus was typically 6% from the measured one (167 crystals), and the shear modulus 4%, mostly too high (57)."}, "notes": ["The constants are the independent ones, in Voigt's notation, with x along a and y in the plane of a and b.", "The first three moduli are a polycrystal's, as Hill's means of Reuss's and Voigt's bounds, and they give the sound speeds and the Debye temperature. The hydrostatic bulk modulus is a single crystal's, in the limit of zero pressure. The minimum conductivity is Cahill's estimate of what vibrations alone would carry in the same solid fully disordered, at high temperature, and isn't the crystal's.", "An elastically stable crystal can still have unstable vibrations.", "The remaining notes are on the crystal's structure and ground state.", "The gap of a halide in r²SCAN is typically 25 to 35% too narrow, by our tests."], "caution": "Some of these results are doubtful; see the notes after them.", "structure": {"cell": {"a": 7.45, "b": 7.158, "c": 7.177, "beta": 119.13}, "sites": [["Zn", "4a", 0, 0, 0], ["B", "4e", 0, 0.3965, 0.25], ["F", "4e", 0, 0.9195, 0.25], ["F", "8f", 0.0093, 0.2838, 0.4149], ["F", "8f", 0.1745, 0.5099, 0.3308]], "relaxed_in": "r²SCAN", "starting_structure": "a calculated one from the Alexandria database"}, "values": {"bulk_modulus_GPa": 32.7, "shear_modulus_GPa": 19.4, "young_modulus_GPa": 48.7, "poisson_ratio": 0.25, "elastically_stable": true, "elastic_constants_GPa": {"C11": 98.5, "C12": 8.9, "C13": 45.8, "C22": 29.2, "C23": 14.8, "C33": 98.0, "C44": 13.3, "C55": 39.3, "C66": 11.6, "C15": 15.5, "C25": -4.8, "C35": -17.1, "C46": -3.1}, "density_g_per_cm3": 3.4, "hydrostatic_bulk_modulus_GPa": 24.9, "bulk_modulus_bounds_GPa": [24.9, 40.5], "shear_modulus_bounds_GPa": [15.6, 23.3], "universal_anisotropy_index": 3.1, "bulk_over_shear_modulus": 1.68, "young_moduli_along_x_y_z_GPa": [61.5, 26.6, 59.1], "linear_compressibilities_along_x_y_z_per_TPa": [5.05, 31.4, 3.71], "longitudinal_sound_speed_km_per_s": 4.15, "transverse_sound_speed_km_per_s": 2.39, "mean_sound_speed_km_per_s": 2.65, "debye_temperature_K": 346, "minimum_lattice_thermal_conductivity_W_per_m_K": 0.95}, "ground_state": {"method": "r²SCAN", "program": "dft", "energy_above_hull_meV_per_atom": 0, "magnetic_order": "none"}, "notes_on_the_results": {"notes": ["The crystal is so anisotropic that its polycrystal's moduli are only a rough guide."]}, "run_times": {"this_property": ["r²SCAN relaxation in a fixed cell for the elastic constants, 9 runs (14 atoms, 128 k-points): from 6 s (2 steps) to 20 s (6 steps) on 16 vCPUs (AMD EPYC), summing to 2.0 min."]}}